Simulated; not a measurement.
{"material": "amorphous Al₂O₃ on Si₃Ge", "family": "amorphous insulators on silicon, germanium and other cubic channels", "design": {"channel": "Si3Ge", "host": "Al", "guest": null, "share": 0.2, "nitrogen": 0}, "what": "one periodic stack of amorphous Al₂O₃ and Si₃Ge(001), with two interfaces", "formula": "Al56Ge24O100Si64", "method": "A stack is periodic, with two abrupt interfaces on Si₃Ge(001), and has no native oxide, interlayer, hydrogen or fixed charge. The insulator has just enough extra anions to take the electrons of the faces' cut bonds. The channel is an unstrained, ordered cell of eight atoms, and not a random alloy. The insulator was melted and quenched between the faces by the learned potential PET-MAD, with every mass set to 25 u, under restraints that keep the channel whole, its back bonds free of anions, the anions apart and the film unpolarised. Then r²SCAN relaxed it for up to about eight steps at one k-point, with the channel's inner planes held, and lined up the two sides by the potentials at their atoms. The insulator's edges are medians over 6 cells of the glass alone, which PET-MAD quenched and r²SCAN relaxed. They are from PBE0 with 1/ε∞ of exact exchange, in one snapshot of PET-MAD's zero-point and 300 K vibrations. The channel's edges are HSE06's at r²SCAN's lattice, with the valence edge raised as spin–orbit coupling raises r²SCAN's. The code is our DFT code, but for the channel's lattice and spin–orbit shift and the glass's ε∞, which are VASP's.", "check_against_measurements": {"summary": "This method failed its check, against internal photoemission from one group on 12 channels and photoemission from seven groups on silicon. Between channels, a change in the insulator's conduction edge over the channel's valence edge was 0.68 eV off (root mean square), where 0.5 was allowed and predicting no change gives 0.70. A change of insulator was 0.69 eV off for electrons, against 0.64, and 0.87 for holes, against 0.92. Without silica, both were about twice as far off as predicting no change. Against internal photoemission, the conduction edges of insulators other than silica lay 0.5 eV too low on silicon, on average, and 0.5 eV too high on germanium. Barriers for holes were 0.7 eV too high on average, and Al₂O₃'s and HfO₂'s on silicon 0.9 to 2.3 eV too high. Nine of the alloy channels weren't compared, SiGe among them. The channel's gap, which the barrier for electrons subtracts, is unchecked, as are the density, the permittivity and the bonds.", "properties": {}}, "caveats": ["The potential feels no long-range field, and it sets where the ions near the interface end up, and so the interface's dipole. Melting eight pairs again in r²SCAN moved their mean barriers by up to 0.7 eV, and the standard errors leave that out.", "A stack has a gap if r²SCAN gives it over 0.3 eV at its one k-point. The others are averaged in, and the mean is unsound if they are the majority.", "By our own rule, a cell is partly crystallised if its cations' strongest Bragg peak is over half a perfect crystal's. Glassy ones have 0.15 to 0.4 of it, and some lie between.", "The hybrid's gaps of these glasses can miss those of real films by about 2 eV either way. Silica's is 9.9 eV against a measured 8.9 (Afanas'ev and Stesmans, 2000)."], "against_photoemission": "This very pair wasn't compared. In the check's Al₂O₃ on Si, the insulator's conduction edge over the channel's valence edge is 1.37 eV below the median of 4 series of measurements (whose values span 0.6 eV), and the barrier for holes is 1.87 eV above the median of 6 series of measurements (whose values span 1.0 eV). This design may miss by another amount.", "this_stack": {"electron_barrier_ev": null, "hole_barrier_ev": null, "r2scan_gap_at_one_k_point_ev": 0.113}, "mean_of_all_stacks": {"electron_barrier_ev": null, "hole_barrier_ev": null, "percent_with_a_gap": 90.0}, "partly_crystallised": false, "strongest_bragg_peak_of_the_cations": 0.229, "mean_atom_of_the_channel_faces": {"bonds_to_insulator_anions": 2.0, "bonds_to_insulator_cations": 0.0, "bonds_along_the_face": 0.125, "share_with_under_four_bonds": 0.0}, "largest_force_left_ev_angstrom": 0.105, "quench_ps": 13.8, "structure_from_learned_potential": {"lattice_angstrom": [[10.99, 0.0, 0.0], [0.0, 10.99, 0.0], [0.0, 0.0, 32.389]], "sites_fractional": [["Si", 0.9693, 0.9723, 0.4283], ["Si", 0.2824, 0.2739, 0.4195], ["Si", 0.032, 0.5294, 0.4263], ["Si", 0.2339, 0.7319, 0.4235], ["Si", 0.5395, 0.03, 0.4247], ["Si", 0.7482, 0.2261, 0.428], ["Si", 0.4705, 0.4868, 0.4265], ["Si", 0.7605, 0.7709, 0.4306], ["Ge", 0.1266, 0.3785, 0.3826], ["Si", 0.3914, 0.1309, 0.3814], ["Ge", 0.1178, 0.873, 0.3846], ["Si", 0.374, 0.6254, 0.3813], ["Ge", 0.6282, 0.3753, 0.3889], ["Si", 0.8792, 0.1206, 0.383], ["Ge", 0.6273, 0.8737, 0.3834], ["Si", 0.8773, 0.6302, 0.3875], ["Si", 0.0007, 0.2494, 0.3407], ["Ge", 0.2522, 0.0017, 0.3418], ["Si", 0.9964, 0.7498, 0.3403], ["Ge", 0.2511, 0.502, 0.3379], ["Si", 0.51, 0.2557, 0.3394], ["Ge", 0.7528, 0.001, 0.3389], ["Si", 0.4996, 0.7499, 0.3403], ["Ge", 0.752, 0.5022, 0.3431], ["Si", 0.1236, 0.1264, 0.2969], ["Si", 0.3764, 0.3736, 0.2969], ["Si", 0.1236, 0.6264, 0.2969], ["Si", 0.3764, 0.8736, 0.2969], ["Si", 0.6236, 0.1264, 0.2969], ["Si", 0.8764, 0.3736, 0.2969], ["Si", 0.6236, 0.6264, 0.2969], ["Si", 0.8764, 0.8736, 0.2969], ["Si", 0.9986, 0.0014, 0.2554], ["Si", 0.2514, 0.2486, 0.2554], ["Si", 0.9986, 0.5014, 0.2554], ["Si", 0.2514, 0.7486, 0.2554], ["Si", 0.4986, 0.0014, 0.2554], ["Si", 0.7514, 0.2486, 0.2554], ["Si", 0.4986, 0.5014, 0.2554], ["Si", 0.7514, 0.7486, 0.2554], ["Ge", 0.1236, 0.3736, 0.213], ["Si", 0.3764, 0.1264, 0.213], ["Ge", 0.1236, 0.8736, 0.213], ["Si", 0.3764, 0.6264, 0.213], ["Ge", 0.6236, 0.3736, 0.213], ["Si", 0.8764, 0.1264, 0.213], ["Ge", 0.6236, 0.8736, 0.213], ["Si", 0.8764, 0.6264, 0.213], ["Si", 0.9986, 0.2486, 0.1697], ["Ge", 0.2514, 0.0014, 0.1697], ["Si", 0.9986, 0.7486, 0.1697], ["Ge", 0.2514, 0.5014, 0.1697], ["Si", 0.4986, 0.2486, 0.1697], ["Ge", 0.7514, 0.0014, 0.1697], ["Si", 0.4986, 0.7486, 0.1697], ["Ge", 0.7514, 0.5014, 0.1697], ["Si", 0.1236, 0.1264, 0.1272], ["Si", 0.3764, 0.3736, 0.1272], ["Si", 0.1236, 0.6264, 0.1272], ["Si", 0.3764, 0.8736, 0.1272], ["Si", 0.6236, 0.1264, 0.1272], ["Si", 0.8764, 0.3736, 0.1272], ["Si", 0.6236, 0.6264, 0.1272], ["Si", 0.8764, 0.8736, 0.1272], ["Si", 0.9933, 0.0026, 0.0874], ["Si", 0.2527, 0.252, 0.0865], ["Si", 0.9955, 0.5037, 0.0866], ["Si", 0.2511, 0.7533, 0.0853], ["Si", 0.4968, 0.9961, 0.083], ["Si", 0.7462, 0.2586, 0.0871], ["Si", 0.4932, 0.5077, 0.0856], ["Si", 0.7481, 0.7523, 0.0829], ["Ge", 0.1257, 0.3808, 0.046], ["Si", 0.376, 0.1332, 0.0431], ["Ge", 0.1184, 0.8815, 0.0449], ["Si", 0.3997, 0.6577, 0.0435], ["Ge", 0.627, 0.3892, 0.0438], ["Si", 0.8691, 0.1314, 0.0482], ["Ge", 0.6061, 0.8568, 0.0352], ["Si", 0.8763, 0.6236, 0.0421], ["Si", 0.0045, 0.2427, 0.0078], ["Ge", 0.2163, 0.0367, 0.002], ["Si", 0.0147, 0.7384, 0.003], ["Ge", 0.2437, 0.5415, 0.0094], ["Si", 0.5159, 0.2486, 0.0037], ["Ge", 0.7216, 0.0342, 0.0017], ["Si", 0.5575, 0.7313, 0.9624], ["Ge", 0.7044, 0.559, 0.9986], ["O", 0.7253, 0.2611, 0.6405], ["Al", 0.1277, 0.2525, 0.804], ["O", 0.6751, 0.4061, 0.8562], ["Al", 0.5292, 0.1606, 0.5844], ["Al", 0.8327, 0.8599, 0.9359], ["O", 0.3181, 0.9769, 0.679], ["O", 0.2326, 0.1867, 0.4545], ["Al", 0.3189, 0.8741, 0.9227], ["Al", 0.3256, 0.8613, 0.6355], ["O", 0.025, 0.028, 0.4699], ["O", 0.8676, 0.751, 0.8008], ["Al", 0.6456, 0.9427, 0.8053], ["Al", 0.4652, 0.7066, 0.7912], ["O", 0.9919, 0.2841, 0.6217], ["Al", 0.6993, 0.6315, 0.5915], ["O", 0.7842, 0.4691, 0.5959], ["O", 0.4784, 0.8212, 0.6202], ["O", 0.9677, 0.525, 0.7554], ["O", 0.8345, 0.6575, 0.5564], ["O", 0.0641, 0.0329, 0.6468], ["O", 0.3171, 0.6533, 0.5847], ["O", 0.5043, 0.5568, 0.7928], ["Al", 0.4867, 0.4996, 0.6516], ["Al", 0.0439, 0.4588, 0.8737], ["O", 0.6806, 0.9865, 0.6679], ["O", 0.3911, 0.4332, 0.6131], ["O", 0.3217, 0.7269, 0.8198], ["Al", 0.8694, 0.1885, 0.6415], ["Al", 0.6298, 0.5201, 0.8988], ["Al", 0.0168, 0.0082, 0.5972], ["O", 0.873, 0.1424, 0.695], ["Al", 0.9605, 0.6189, 0.7994], ["O", 0.0439, 0.0813, 0.885], ["O", 0.0882, 0.8621, 0.8504], ["O", 0.6474, 0.6453, 0.869], ["Al", 0.1176, 0.0064, 0.7688], ["O", 0.9785, 0.4714, 0.4681], ["O", 0.1036, 0.1503, 0.988], ["O", 0.0701, 0.2506, 0.5108], ["Al", 0.6219, 0.9019, 0.6281], ["O", 0.6434, 0.1251, 0.4417], ["O", 0.5239, 0.0506, 0.8012], ["O", 0.1845, 0.8686, 0.7529], ["O", 0.6135, 0.1505, 0.9857], ["O", 0.5226, 0.592, 0.9433], ["Al", 0.9184, 0.8804, 0.8332], ["O", 0.0755, 0.5447, 0.575], ["O", 0.8304, 0.4395, 0.6876], ["Al", 0.2984, 0.8553, 0.7145], ["O", 0.6674, 0.2182, 0.5567], ["Al", 0.0013, 0.2057, 0.7219], ["O", 0.2671, 0.9373, 0.5949], ["O", 0.9102, 0.367, 0.5444], ["O", 0.8022, 0.0011, 0.9567], ["Al", 0.0622, 0.274, 0.5678], ["Al", 0.1102, 0.4568, 0.7421], ["O", 0.4479, 0.8179, 0.9482], ["Al", 0.2579, 0.607, 0.6829], ["Al", 0.5846, 0.1753, 0.7716], ["O", 0.1949, 0.3487, 0.5885], ["Al", 0.1197, 0.35, 0.65], ["O", 0.7422, 0.1444, 0.766], ["O", 0.1847, 0.0949, 0.8111], ["O", 0.2367, 0.2286, 0.6537], ["Al", 0.6094, 0.4505, 0.7981], ["Al", 0.8188, 0.5038, 0.735], ["O", 0.1115, 0.1139, 0.5687], ["O", 0.4076, 0.5818, 0.6854], ["O", 0.0925, 0.3104, 0.8542], ["O", 0.2756, 0.5127, 0.9534], ["O", 0.5076, 0.9615, 0.4707], ["O", 0.4807, 0.2096, 0.6326], ["Al", 0.8647, 0.1072, 0.7984], ["Al", 0.7445, 0.3639, 0.5524], ["O", 0.252, 0.9785, 0.9547], ["O", 0.5078, 0.5601, 0.4675], ["Al", 0.7409, 0.7666, 0.7638], ["O", 0.8618, 0.8749, 0.4437], ["O", 0.1069, 0.6716, 0.8054], ["Al", 0.9734, 0.2154, 0.8755], ["O", 0.1642, 0.5658, 0.8742], ["Al", 0.1924, 0.0818, 0.6727], ["Al", 0.5871, 0.2375, 0.671], ["Al", 0.1874, 0.7189, 0.8527], ["O", 0.2258, 0.7497, 0.909], ["O", 0.973, 0.8793, 0.5726], ["O", 0.4888, 0.4237, 0.8935], ["Al", 0.2262, 0.5217, 0.595], ["Al", 0.7269, 0.0508, 0.7155], ["Al", 0.6199, 0.5907, 0.5027], ["O", 0.3718, 0.3799, 0.4388], ["O", 0.5429, 0.3018, 0.8028], ["O", 0.136, 0.6292, 0.44], ["Al", 0.4673, 0.0274, 0.8559], ["O", 0.9055, 0.3489, 0.8954], ["O", 0.8546, 0.2206, 0.838], ["O", 0.381, 0.7599, 0.7469], ["Al", 0.1401, 0.1168, 0.4893], ["O", 0.7596, 0.4257, 0.7819], ["Al", 0.447, 0.7311, 0.5726], ["Al", 0.8231, 0.3808, 0.8334], ["Al", 0.6087, 0.8694, 0.5048], ["Al", 0.8924, 0.43, 0.941], ["O", 0.8245, 0.2589, 0.4695], ["Al", 0.7211, 0.4331, 0.6505], ["O", 0.4636, 0.8405, 0.5306], ["O", 0.0662, 0.3438, 0.7027], ["O", 0.8367, 0.8318, 0.8825], ["O", 0.4446, 0.3377, 0.9728], ["O", 0.9287, 0.5065, 0.838], ["O", 0.7394, 0.9291, 0.5321], ["Al", 0.6742, 0.7941, 0.8792], ["O", 0.6246, 0.5679, 0.634], ["O", 0.9461, 0.7873, 0.963], ["Al", 0.9264, 0.5269, 0.5672], ["O", 0.5782, 0.3929, 0.6786], ["O", 0.0195, 0.5199, 0.928], ["O", 0.6022, 0.0204, 0.5891], ["O", 0.5803, 0.6514, 0.5531], ["O", 0.6061, 0.7863, 0.7958], ["Al", 0.1611, 0.0066, 0.8591], ["O", 0.1273, 0.099, 0.7233], ["O", 0.92, 0.3264, 0.9796], ["O", 0.3745, 0.1741, 0.5685], ["O", 0.9746, 0.9838, 0.7906], ["O", 0.987, 0.2153, 0.7755], ["Al", 0.1598, 0.6092, 0.9283], ["O", 0.2603, 0.0165, 0.5109], ["O", 0.7438, 0.4936, 0.9431], ["O", 0.5774, 0.9113, 0.8621], ["O", 0.2499, 0.7649, 0.671], ["O", 0.6792, 0.7852, 0.9373], ["Al", 0.836, 0.8178, 0.564], ["Al", 0.2282, 0.7119, 0.772], ["O", 0.7239, 0.7947, 0.6045], ["Al", 0.9474, 0.335, 0.4907], ["O", 0.6956, 0.4611, 0.5155], ["O", 0.1932, 0.5949, 0.7328], ["O", 0.6805, 0.7412, 0.4771], ["O", 0.7869, 0.9849, 0.8273], ["O", 0.7217, 0.9215, 0.75], ["Al", 0.3623, 0.9053, 0.4928], ["Al", 0.4221, 0.4607, 0.9405], ["O", 0.5801, 0.1555, 0.7169], ["O", 0.1781, 0.5039, 0.6501], ["O", 0.4932, 0.1672, 0.8772], ["O", 0.1878, 0.3697, 0.777], ["Al", 0.3372, 0.2823, 0.6126], ["O", 0.7429, 0.6392, 0.7356], ["O", 0.1314, 0.6531, 0.9857], ["Al", 0.2626, 0.0585, 0.5635], ["Al", 0.5372, 0.304, 0.8598], ["Al", 0.7386, 0.0669, 0.564], ["O", 0.8659, 0.0897, 0.5959], ["O", 0.298, 0.7991, 0.462], ["O", 0.3201, 0.9679, 0.8747]]}, "structure_after_r2scan": {"lattice_angstrom": [[10.99, 0.0, 0.0], [0.0, 10.99, 0.0], [0.0, 0.0, 32.389]], "sites_fractional": [["Si", 0.9694, 0.9696, 0.426], ["Si", 0.2823, 0.2689, 0.4183], ["Si", 0.0308, 0.5241, 0.4249], ["Si", 0.2332, 0.7259, 0.4213], ["Si", 0.5387, 0.025, 0.423], ["Si", 0.7475, 0.2212, 0.4252], ["Si", 0.47, 0.4821, 0.4242], ["Si", 0.7622, 0.7667, 0.4282], ["Ge", 0.1253, 0.3734, 0.3821], ["Si", 0.3905, 0.1266, 0.3806], ["Ge", 0.1182, 0.87, 0.3836], ["Si", 0.374, 0.6216, 0.3801], ["Ge", 0.6284, 0.3725, 0.3879], ["Si", 0.8792, 0.1173, 0.3814], ["Ge", 0.6254, 0.8687, 0.3823], ["Si", 0.8775, 0.6257, 0.3865], ["Si", 0.9993, 0.2477, 0.3397], ["Ge", 0.2513, 0.0003, 0.341], ["Si", 0.9955, 0.7481, 0.3396], ["Ge", 0.2491, 0.4994, 0.3373], ["Si", 0.5086, 0.2533, 0.339], ["Ge", 0.7507, 0.9985, 0.3382], ["Si", 0.4974, 0.7473, 0.3391], ["Ge", 0.7513, 0.5007, 0.3419], ["Si", 0.1236, 0.1264, 0.2969], ["Si", 0.3764, 0.3736, 0.2969], ["Si", 0.1236, 0.6264, 0.2969], ["Si", 0.3764, 0.8736, 0.2969], ["Si", 0.6236, 0.1264, 0.2969], ["Si", 0.8764, 0.3736, 0.2969], ["Si", 0.6236, 0.6264, 0.2969], ["Si", 0.8764, 0.8736, 0.2969], ["Si", 0.9986, 0.0014, 0.2554], ["Si", 0.2514, 0.2486, 0.2554], ["Si", 0.9986, 0.5014, 0.2554], ["Si", 0.2514, 0.7486, 0.2554], ["Si", 0.4986, 0.0014, 0.2554], ["Si", 0.7514, 0.2486, 0.2554], ["Si", 0.4986, 0.5014, 0.2554], ["Si", 0.7514, 0.7486, 0.2554], ["Ge", 0.1236, 0.3736, 0.213], ["Si", 0.3764, 0.1264, 0.213], ["Ge", 0.1236, 0.8736, 0.213], ["Si", 0.3764, 0.6264, 0.213], ["Ge", 0.6236, 0.3736, 0.213], ["Si", 0.8764, 0.1264, 0.213], ["Ge", 0.6236, 0.8736, 0.213], ["Si", 0.8764, 0.6264, 0.213], ["Si", 0.9986, 0.2486, 0.1697], ["Ge", 0.2514, 0.0014, 0.1697], ["Si", 0.9986, 0.7486, 0.1697], ["Ge", 0.2514, 0.5014, 0.1697], ["Si", 0.4986, 0.2486, 0.1697], ["Ge", 0.7514, 0.0014, 0.1697], ["Si", 0.4986, 0.7486, 0.1697], ["Ge", 0.7514, 0.5014, 0.1697], ["Si", 0.1236, 0.1264, 0.1272], ["Si", 0.3764, 0.3736, 0.1272], ["Si", 0.1236, 0.6264, 0.1272], ["Si", 0.3764, 0.8736, 0.1272], ["Si", 0.6236, 0.1264, 0.1272], ["Si", 0.8764, 0.3736, 0.1272], ["Si", 0.6236, 0.6264, 0.1272], ["Si", 0.8764, 0.8736, 0.1272], ["Si", 0.9939, 0.0002, 0.0869], ["Si", 0.2533, 0.2518, 0.0862], ["Si", 0.9967, 0.502, 0.0855], ["Si", 0.2487, 0.7566, 0.0856], ["Si", 0.4942, 0.999, 0.0844], ["Si", 0.7474, 0.2568, 0.086], ["Si", 0.497, 0.506, 0.0855], ["Si", 0.7489, 0.7489, 0.0835], ["Ge", 0.1286, 0.3795, 0.0445], ["Si", 0.3745, 0.1309, 0.0427], ["Ge", 0.1176, 0.8797, 0.0429], ["Si", 0.4023, 0.6622, 0.0455], ["Ge", 0.6253, 0.3859, 0.0416], ["Si", 0.8689, 0.126, 0.0468], ["Ge", 0.598, 0.8536, 0.0401], ["Si", 0.8755, 0.623, 0.0404], ["Si", 0.0093, 0.2357, 0.0062], ["Ge", 0.2203, 0.0314, 0.0003], ["Si", 0.017, 0.7343, 0.0009], ["Ge", 0.2504, 0.5408, 0.007], ["Si", 0.5143, 0.2416, 0.0025], ["Ge", 0.7191, 0.0271, 0.9991], ["Si", 0.5652, 0.7094, 0.9568], ["Ge", 0.7052, 0.5539, 0.9964], ["O", 0.7255, 0.2472, 0.6377], ["Al", 0.1307, 0.2381, 0.8022], ["O", 0.6779, 0.3886, 0.8537], ["Al", 0.53, 0.1448, 0.5827], ["Al", 0.8343, 0.8495, 0.933], ["O", 0.3209, 0.9617, 0.6763], ["O", 0.2326, 0.1821, 0.4533], ["Al", 0.3239, 0.8605, 0.922], ["Al", 0.3269, 0.8483, 0.6329], ["O", 0.0267, 0.0231, 0.4676], ["O", 0.87, 0.7357, 0.7979], ["Al", 0.6483, 0.9247, 0.8026], ["Al", 0.4672, 0.6895, 0.7881], ["O", 0.9947, 0.2706, 0.619], ["Al", 0.6998, 0.6173, 0.5895], ["O", 0.7827, 0.4553, 0.5934], ["O", 0.4793, 0.8054, 0.6176], ["O", 0.9696, 0.5083, 0.7533], ["O", 0.8356, 0.643, 0.5541], ["O", 0.0723, 0.0145, 0.6434], ["O", 0.3183, 0.6345, 0.5802], ["O", 0.5063, 0.5397, 0.7886], ["Al", 0.4881, 0.4842, 0.6497], ["Al", 0.0441, 0.4457, 0.8727], ["O", 0.6824, 0.973, 0.6653], ["O", 0.397, 0.4163, 0.6108], ["O", 0.3245, 0.7102, 0.817], ["Al", 0.8704, 0.1777, 0.6392], ["Al", 0.6309, 0.5033, 0.8959], ["Al", 0.0182, 0.9946, 0.5946], ["O", 0.8769, 0.1285, 0.6921], ["Al", 0.9627, 0.6035, 0.7972], ["O", 0.0465, 0.0669, 0.8816], ["O", 0.0927, 0.8478, 0.8468], ["O", 0.6544, 0.6263, 0.865], ["Al", 0.1203, 0.9911, 0.7667], ["O", 0.9786, 0.4647, 0.4667], ["O", 0.1064, 0.1435, 0.9848], ["O", 0.0711, 0.2432, 0.5091], ["Al", 0.6229, 0.8864, 0.6261], ["O", 0.6425, 0.1207, 0.439], ["O", 0.5268, 0.0329, 0.7986], ["O", 0.1857, 0.8533, 0.75], ["O", 0.6113, 0.1428, 0.9837], ["O", 0.523, 0.5754, 0.9368], ["Al", 0.9223, 0.8663, 0.8302], ["O", 0.0746, 0.5242, 0.5719], ["O", 0.833, 0.4247, 0.6846], ["Al", 0.3, 0.8396, 0.7119], ["O", 0.6674, 0.2025, 0.5543], ["Al", 0.0036, 0.1912, 0.7201], ["O", 0.2729, 0.9183, 0.5904], ["O", 0.9064, 0.3536, 0.542], ["O", 0.793, 0.9888, 0.9534], ["Al", 0.0657, 0.2621, 0.5656], ["Al", 0.1122, 0.4413, 0.7403], ["O", 0.4534, 0.7997, 0.9473], ["Al", 0.2579, 0.5921, 0.6802], ["Al", 0.5875, 0.1587, 0.7697], ["O", 0.2, 0.3339, 0.5856], ["Al", 0.1214, 0.3359, 0.6481], ["O", 0.7455, 0.1297, 0.7634], ["O", 0.1881, 0.08, 0.8086], ["O", 0.2377, 0.2137, 0.6511], ["Al", 0.6107, 0.4344, 0.7968], ["Al", 0.821, 0.488, 0.7324], ["O", 0.1126, 0.0998, 0.5653], ["O", 0.4069, 0.5656, 0.6826], ["O", 0.0952, 0.2979, 0.8521], ["O", 0.2781, 0.5057, 0.951], ["O", 0.5099, 0.9538, 0.469], ["O", 0.4821, 0.1924, 0.6309], ["Al", 0.867, 0.0933, 0.7965], ["Al", 0.7418, 0.3498, 0.5499], ["O", 0.2593, 0.9677, 0.9536], ["O", 0.5095, 0.5556, 0.4649], ["Al", 0.7438, 0.7504, 0.7603], ["O", 0.8612, 0.8723, 0.4409], ["O", 0.1092, 0.6557, 0.8028], ["Al", 0.9766, 0.2027, 0.8741], ["O", 0.1642, 0.5535, 0.8724], ["Al", 0.1953, 0.0672, 0.6709], ["Al", 0.5886, 0.2218, 0.6692], ["Al", 0.1907, 0.7047, 0.8504], ["O", 0.229, 0.7387, 0.9065], ["O", 0.9743, 0.8661, 0.5698], ["O", 0.4891, 0.4052, 0.8899], ["Al", 0.2264, 0.5056, 0.5918], ["Al", 0.7291, 0.0353, 0.7134], ["Al", 0.6211, 0.5792, 0.5007], ["O", 0.3706, 0.3768, 0.4367], ["O", 0.5449, 0.2848, 0.8009], ["O", 0.1358, 0.6231, 0.4377], ["Al", 0.4729, 0.0082, 0.8539], ["O", 0.9107, 0.3378, 0.8938], ["O", 0.858, 0.2072, 0.8362], ["O", 0.3826, 0.744, 0.744], ["Al", 0.1423, 0.1094, 0.4881], ["O", 0.7606, 0.4118, 0.7795], ["Al", 0.4465, 0.7169, 0.5697], ["Al", 0.8263, 0.3664, 0.8309], ["Al", 0.6103, 0.8585, 0.5029], ["Al", 0.8937, 0.4198, 0.9395], ["O", 0.8261, 0.253, 0.4661], ["Al", 0.7209, 0.4189, 0.6485], ["O", 0.4654, 0.8265, 0.5277], ["O", 0.0687, 0.3289, 0.7005], ["O", 0.8425, 0.8184, 0.8794], ["O", 0.4438, 0.3257, 0.9696], ["O", 0.9309, 0.4918, 0.8356], ["O", 0.7416, 0.9161, 0.5302], ["Al", 0.682, 0.7751, 0.8753], ["O", 0.6249, 0.5535, 0.6319], ["O", 0.9507, 0.7823, 0.9602], ["Al", 0.9246, 0.5107, 0.565], ["O", 0.5796, 0.3774, 0.6765], ["O", 0.0189, 0.512, 0.9263], ["O", 0.6036, 0.0048, 0.5869], ["O", 0.582, 0.6393, 0.5507], ["O", 0.6082, 0.7691, 0.7917], ["Al", 0.1655, 0.9912, 0.8571], ["O", 0.1289, 0.0837, 0.721], ["O", 0.9222, 0.3156, 0.9774], ["O", 0.376, 0.1591, 0.5666], ["O", 0.9764, 0.9699, 0.7877], ["O", 0.99, 0.2012, 0.7736], ["Al", 0.1598, 0.6001, 0.9264], ["O", 0.2632, 0.0077, 0.5082], ["O", 0.7442, 0.4832, 0.9412], ["O", 0.5821, 0.8907, 0.8585], ["O", 0.2521, 0.7501, 0.668], ["O", 0.6844, 0.7688, 0.9329], ["Al", 0.8379, 0.8028, 0.562], ["Al", 0.2298, 0.6964, 0.7695], ["O", 0.7255, 0.7806, 0.6022], ["Al", 0.9481, 0.3266, 0.4887], ["O", 0.6925, 0.4469, 0.5129], ["O", 0.193, 0.5801, 0.7299], ["O", 0.6839, 0.7325, 0.4745], ["O", 0.7889, 0.97, 0.8243], ["O", 0.7249, 0.9054, 0.7469], ["Al", 0.3646, 0.8956, 0.4909], ["Al", 0.4211, 0.4458, 0.9366], ["O", 0.5818, 0.1393, 0.715], ["O", 0.1794, 0.4894, 0.6468], ["O", 0.5024, 0.1469, 0.8751], ["O", 0.1916, 0.3528, 0.7742], ["Al", 0.3398, 0.2676, 0.6107], ["O", 0.7497, 0.6256, 0.7309], ["O", 0.1341, 0.6483, 0.9836], ["Al", 0.2642, 0.044, 0.5612], ["Al", 0.5416, 0.2848, 0.8579], ["Al", 0.7401, 0.0526, 0.5625], ["O", 0.868, 0.0771, 0.5939], ["O", 0.2992, 0.7931, 0.4592], ["O", 0.3249, 0.9522, 0.8728]]}, "definitions": "The barrier for holes is the channel's valence edge less the insulator's, and that for electrons is the insulator's conduction edge less the channel's. By our own rule, the glass's valence edge passes over one filled level for every 20 anions, which in oxides usually puts it 0.2 to 0.7 eV under the highest, and with nitrogen can put it further. Its conduction edge passes over up to as many empty levels that are spread over fewer than ten atoms.", "notes_on_the_results": {"why_null": "On silicon, melts by this potential put the conduction edges of Al₂O₃, AlN and ZrO₂ 0.9 to 1.7 eV below those from internal photoemission. Si₃Ge wasn't compared, but its faces are mostly silicon, so its barriers are left null too where the cations are mostly Al or mostly Zr."}, "run_times": ["r²SCAN and HSE06 on the channel's crystal in our DFT code (8 atoms): 120 s on 16 vCPUs (Intel Xeon).", "melt, quench and vibrations of the glass with PET-MAD, 6 runs (125 atoms): 1,840 to 2,189 s each on 4 vCPUs (Intel Xeon).", "r²SCAN relaxation of the glass in our DFT code, 6 runs (125 atoms): 111 to 282 s each on 16 vCPUs (AMD EPYC, Intel Xeon).", "levels of the glass in our DFT code, once with HSE06 and twice with dielectric-dependent PBE0, 6 runs (125 atoms): 141 to 354 s each on 16 vCPUs (AMD EPYC, Intel Xeon).", "melt and quench of the insulator on the channel with PET-MAD, 10 runs (244 atoms): 630 to 5,012 s each on 16 vCPUs (AMD EPYC, Intel Xeon).", "r²SCAN relaxation of the stack in our DFT code, 10 runs (244 atoms): 83 to 312 s each on 16 vCPUs (AMD EPYC, Intel Xeon)."]}